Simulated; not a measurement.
{"formula": "Mg4In4Sn5", "space_group": "I4/m", "property": "relaxed structure and formation energy", "method": {"name": "r²SCAN", "program": "dft", "known_error": "On alloys and other crystals with few anions or none in our tests, it missed measured formation enthalpies by 0.05 eV per atom and volumes by 1.5% on average. Its competing phases and elements may have used any of our builds. Put on one zero, their energies agreed within 0.13 meV per atom in nine of ten, but about one magnetic run in fifty ended in another state."}, "notes": ["A learned potential took the relaxation's first steps, and DFT finished it. No distortion of lower symmetry was looked for, except any that an order of spins or orbitals brings, so the crystal may be unstable against one.", "The values with spin–orbit coupling rest on a further run, with no atom moved. All the others leave it out.", "The hull is built from a list of measured and predicted phases of these elements, in the same method. Most of those were relaxed by a learned potential and then loosely by DFT, which in a few left the potential's cell as it was.", "The states at the Fermi level are averaged over about 0.1 eV.", "A label such as Sn1 counts that element's sites, in the structure's order.", "The formation energy is relative to hcp Mg, tetragonal In and grey Sn.", "Our list of phases has no other structure of this formula, so none was compared.", "r²SCAN puts grey tin, the reference for Sn, about 0.1 eV per atom too far below white tin, the metal (against the real difference in Mehl et al., arXiv:2010.07168). So a metal's formation energy can be about 0.1 eV too high for each Sn atom, as our fit to measured intermetallics also finds, with a wide scatter. That changes its energy above the hull only where elemental Sn is a competing phase."], "caution": "Some of these results are doubtful; see the notes after them.", "values": {"formation_energy_eV_per_atom": -0.001, "energy_above_hull_meV_per_atom": 120, "cohesive_energy_eV_per_atom": 2.52, "band_gap_eV": 0.0, "states_at_fermi_level_per_eV_per_atom": 0.42, "unenhanced_sommerfeld_coefficient_mJ_per_K2_per_mol_of_atoms": 1.0, "density_g_per_cm3": 5.96, "volume_Å3_per_atom": 24.63, "magnetic_order": "none", "formation_energy_with_spin_orbit_eV_per_atom": 0.001, "band_gap_with_spin_orbit_eV": 0.0, "states_at_fermi_level_with_spin_orbit_per_eV_per_atom": 0.42, "dimensions_of_bonding": 3, "is_polar": false, "nearest_neighbours_Å": {"Mg–Sn": 3.14, "In–Sn": 3.19}, "neighbours": {"Mg": "6 Sn at 3.14 to 3.28 Å, 4 In (2 at 3.20, 1 at 3.32 and 1 at 3.35 Å) and 2 Mg at 3.41 Å", "In": "3 Sn (1 at 3.19 and 2 at 3.20 Å), 4 Mg (2 at 3.20, 1 at 3.32 and 1 at 3.35 Å) and 5 In (4 at 3.29 and 1 at 3.36 Å)", "Sn1": "4 Mg at 3.19 Å and 8 Sn at 3.35 Å [cuboctahedron]", "Sn2": "5 Mg (2 at 3.14, 1 at 3.20 and 2 at 3.28 Å), 3 In (1 at 3.19 and 2 at 3.20 Å) and 4 Sn (2 at 3.35 and 2 at 3.49 Å) [cuboctahedron]"}, "lowest_mixture_of_other_formulas": [{"formula": "Mg2Sn", "space_group": "Fm-3m", "share_of_atoms": 0.462, "formation_energy_eV_per_atom": -0.26, "structure_is_from": "the Materials Project"}, {"formula": "In", "share_of_atoms": 0.308}, {"formula": "Sn", "share_of_atoms": 0.231}], "energy_above_that_mixture_meV_per_atom": 120}, "structure": {"cell": {"a": 11.868, "c": 4.547}, "sites": [["Mg", "8h", 0.1453, 0.2264, 0], ["In", "8h", 0.0862, 0.6123, 0], ["Sn", "2a", 0, 0, 0], ["Sn", "8h", 0.2988, 0.4479, 0]], "relaxed_in": "r²SCAN", "before_relaxation": {"source": "a calculated one from the Alexandria database", "space_group": "I4/m", "cell": {"a": 11.899, "c": 4.636}, "sites": [["Mg", "8h", 0.1458, 0.2282, 0], ["In", "8h", 0.0865, 0.6134, 0], ["Sn", "2a", 0, 0, 0], ["Sn", "8h", 0.3031, 0.444, 0]]}}, "notes_on_the_results": {"notes": ["In a separate calculation of its elastic constants at 0 K, a strain lowered the structure's energy, so it came out mechanically unstable. These values are for it undistorted.", "No lower state came from starting with parallel or opposed spins."]}, "run_times": {"relaxation_and_ground_state": ["The learned potential PET-MAD, first guess at the structure, which DFT may not use (13 atoms): 15 s on 4 vCPUs (Intel Xeon).", "r²SCAN single point, 3 runs (13 atoms): from 15 s (160 k-points, light settings) to 20 s (45 k-points, spin-polarised) on 4 vCPUs (AMD EPYC), summing to 53 s.", "r²SCAN single point, 8 runs: from 9 s (13 atoms, 160 k-points, spin-polarised, light settings) to 48 s (26 atoms, 96 k-points, spin-polarised, light settings) on 16 vCPUs (AMD EPYC), summing to 2.1 min.", "r²SCAN relaxation (13 atoms, 160 k-points, 4 steps): 11 s on 16 vCPUs (AMD EPYC).", "r²SCAN single point with band energies (13 atoms, 160 k-points, bands at 101 k-points): 16 s on 16 vCPUs (AMD EPYC).", "r²SCAN single point with density of states (13 atoms, 81 k-points, 648-point k-mesh for the density of states): 13 s on 16 vCPUs (AMD EPYC).", "r²SCAN+SOC single point with density of states (13 atoms, 81 k-points, 648-point k-mesh for the density of states): 32 s on 16 vCPUs (AMD EPYC).", "Together these used 57 vCPU-minutes."]}}